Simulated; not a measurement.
{"title": "SiCl₄ leaving (*Ge)SiCl₃, with a neighbour's Cl, on Si₀.₅Ge₀.₅(100)-(2×1), with one Cl on each dimer atom (after 2 HCl), at site 4", "sort": "elimination of a saturated product", "process": "chemical etching, by neutral molecules or atoms in a vacuum, with no ions, light or solvent", "equation": "(*Ge)SiCl₃ + *Ge–Cl → *Ge–*Ge + SiCl₄(g), where the two that stay were already bonded before the step", "notation": "A star marks an atom that is bound to the rest of the solid, a dot a dangling bond, and (g) one molecule or atom in the gas.", "surface": "Si₀.₅Ge₀.₅(100)-(2×1), with one Cl on each dimer atom. The surface had already been through (*Ge)₂(*GeCl)SiCl + HCl(g) → (*Ge)₂SiCl₂ + *GeHCl. Then came (*Ge)₂SiCl₂ + HCl(g) → (*Ge)SiCl₃ + *GeH. Each earlier step gave the lowest such product that a search found, whatever its barrier.", "series": [{"series": "A surface atom takes a neighbour's end group (the atom's end groups: Cl₃; the atom's bonds to the solid: 1; the earlier steps: 2 × HCl; the group that moves: Cl)", "what_changes": "the surface and its site", "here": "Si₀.₅Ge₀.₅(100)-(2×1), with one Cl on each dimer atom; site 4; (*Ge)SiCl₃"}], "method": {"slab": "The slab was cut from the bulk crystal, with 7 atomic layers and an H-capped back. The lowest 2 layers and their H are held. For this record DFT relaxed all but the 32 held atoms of the slab's 84 (Ge₂₈Si₂₈H₁₈Cl₁₀), in a periodic cell of 11.07 by 11.07 Å at 90° (1.22 nm²) that is 27.5 Å high. The cell's sides and the held atoms' places were set beforehand, with our DFT code, another plane-wave PAW code.", "dft": "Plane-wave PAW DFT in VASP 6.6.1, with a cutoff of 500 eV, a 2×2 mesh of k-points shifted from Γ by 0.5 and 0.5 of a step, Gaussian smearing of 0.01 eV and a dipole correction. Each gas is one molecule in a box, at the same cutoff. The PAW datasets are VASP's Cl_h, Ge_GW, Ge_d, H_GW and Si, whose projectors are applied in real space on slabs. Of an element's two, the one with the d shell as valence is for its atoms in the bonds that the search named, those that leave, those bound to N, O or F before the step, and a gas's. Structures were converged on r²SCAN+rVV10's own forces, to 0.03 eV/Å unless a doubt says otherwise, by our optimiser, in which a learned potential only chooses the next point. Each energy is then a single point from a fresh start, with its total moment held at a whole number. Where a closed shell on a slab had orbitals that polarise easily, or a narrow gap, a start with opposed moments was tried too, and a triplet if that won, if the gap was narrow or, in r²SCAN+rVV10, if one atom had filled and empty levels close together. A molecule with a small gap was tried at other total moments. Other methods began from r²SCAN+rVV10's moments, and on a slab kept an open shell's total. The lowest state is given, and that search can miss a lower one. The values in HSE06-D3(BJ), rev-vdW-DF2 and RPBE are such single points on r²SCAN+rVV10's structures, and not those methods' own minima or saddles. RPBE has no dispersion term, so can put a state that dispersion binds, as it does a large adsorbed molecule, far too high. Short launches in RPBE start each run, seed its spins, and print the charges of r²SCAN+rVV10's orbitals, which they then hold still. Their energies and forces, of which VASP can warn, aren't used. HSE06's exact exchange is on VASP's coarser grid (PRECFOCK = Fast), which by an estimate puts about 1% of such cases off by 0.02 to 0.05 eV, or over 10% of a small value.", "search": "Paths were searched with the potential PET-MAD (PET-MAD-S 1.6, learned from r²SCAN without spin), with D3(BJ) added. From 1 choice of reacting atoms it relaxed 95 poses with the bonds half made, tried to climb from 1 of them to saddles, and drove the bonds from 10 other starts, and found 11 paths, repeats included. 2 of the lowest paths were then tried in DFT. The record gives the lowest, preferring those without side reactions. Each saddle has a negative curvature in DFT, and was followed down on both sides. A lower path, or another reaction altogether, may exist. Beside those counts, a second search from 21 new starts, with another learned potential, offered DFT one further path. The path that is given came from it. The lowest product was also sought by a second search, from new starts.", "clusters": "A value “on a cluster” is the slab's in HSE06-D3(BJ), plus the named method's less HSE06-D3(BJ)'s on H16Cl4Ge5Si7, which is cut from each structure around the reacting atoms, with H on its 16 cut bonds. A gas is its own cluster. Those runs are PySCF's, all-electron and scalar-relativistic (X2C), with density fitting and no counterpoise correction. The functionals are in x2c-TZVPPall with added diffuse functions, and the VV10 and rVV10 terms are evaluated on densities that were converged without them. Whatever the cluster leaves out, such as most of a molecule's binding by dispersion, stays the hybrid's. As a test of the cut, the change from r²SCAN+rVV10 to HSE06-D3(BJ) in the barrier differs by 0.00 eV between cluster and slab, or 0% of that value. In six steps of deposition, ωB97M-V's values on a cluster lay a mean 0.07 eV (6%) from its values on the whole slab in our DFT code, mostly binding more, and 0.19 eV (25%) for one adsorption.", "zero_point_terms": "They are harmonic, from the vibrations of 11 atoms at and around the reacting bonds, with all the others held. DFT's are from central differences of 0.03 Å, which soften the turning of an X–H, so that a free H₂'s or HF's reads up to about 200i cm⁻¹. "}, "known_errors": ["Against seven measured activation energies of eliminations from silanes, halodisilanes and germanes in the gas, r²SCAN+rVV10 with zero-point terms was off by 0.18 eV on average (8%), and missed our mark on the changes between like reactions (0.28 eV off, or about 100% of their mean size). On those molecules ωB97M-V (7%) and CCSD(T) (5%) met our marks. Taking SiF₂, SiCl₂, GeCl₂ or GeBr₂ out of a whole dimer on a perfect (100) terrace needed about twice the energy that their measured desorption temperatures imply (2.1 eV or 93% more, for an assumed prefactor of 10¹⁴ per second), which missed our mark, so a real face probably loses them by another route. These checks, and any counts of repeated searches, are from calculations in our DFT code, another code. The quickest 26 of 28 steps that were searched afresh in both codes had the same sort of outcome, though in one a search found only a part of the path. Their r²SCAN+rVV10 barriers and other energies differed by a mean 0.018 eV (under 2%), and by at most 0.05 eV but for two reaction energies (0.13 and 0.28 eV), whose searches probably found different products. The other 2 weren't compared.", "In a random 44 steps with a whole barrier, a harder search from another seed moved that by a mean 0.04 eV (3%), and lowered no highest saddle by over 0.05 eV, but in two it found only a barrier 0.3 or 0.5 eV (5 or 48%) higher. Of eight with a partial or stray path, it lowered one by 1.05 eV (75% of those barriers' mean). Of 11 with no barrier, it gave a saddle in one. ", "Energies are electronic ones, extrapolated to no smearing, with no zero-point, thermal or entropy terms and no spin–orbit coupling. They hold for this slab and coverage, and the slab's size wasn't varied for this case.", "A surface that earlier steps prepared may not be in its lowest form. ", "The earlier steps leave the group in a pit, where its neighbours' new atoms can press on it, and its leaving relieves that strain. "], "doubts": ["The alloy is one random arrangement, with each layer half Ge and every dimer Si–Ge, whereas Ge gathers at a real face.", "Some of these results are doubtful; see the notes after them."], "reacting_bonds": {"mechanism_searched": "The reacting Si atom takes Cl from a nearby atom, and leaves. The two atoms that lose a bond are free to join.", "site_and_mechanism": "from a nearby atom", "bonds_to_form": ["Si53–Cl78"], "bonds_to_break": ["Ge54–Cl78", "Si53–Ge46"], "pairs_that_the_search_drew_together": ["Ge54–Ge46"]}, "outcome": "One saddle was found on the path.", "values": [{"quantity": "barrier", "definition": "The energy of the saddle less that of the surface before the step.", "eV": {"r²SCAN+rVV10": 1.16, "HSE06-D3(BJ)": 1.23, "rev-vdW-DF2": 0.94, "RPBE": 0.5, "ωB97M-V on a cluster": 1.34}, "agreement": "The slab's 3 methods with dispersion span 0.29 eV, or 25% of r²SCAN+rVV10's value.", "zero_point_term_to_add_eV": {"r²SCAN+rVV10": -0.02}}, {"quantity": "reverse barrier", "definition": "The energy of the saddle less that of the path's end.", "eV": {"r²SCAN+rVV10": 0.92, "HSE06-D3(BJ)": 0.91, "rev-vdW-DF2": 0.84, "RPBE": 1.38, "ωB97M-V on a cluster": 1.09}, "agreement": "The slab's 3 methods with dispersion span 0.08 eV, or 9% of r²SCAN+rVV10's value.", "zero_point_term_to_add_eV": {"r²SCAN+rVV10": 0.0}}, {"quantity": "reaction energy", "definition": "The energy of the products apart less that of the surface before the step. It's negative where the step releases energy. The surface after is the lowest of 2 relaxed forms.", "eV": {"r²SCAN+rVV10": 0.75, "HSE06-D3(BJ)": 0.98, "rev-vdW-DF2": 0.63, "RPBE": -1.12, "ωB97M-V on a cluster": 0.86}, "agreement": "The slab's 3 methods with dispersion agree on the sign, and span 0.35 eV, or 47% of r²SCAN+rVV10's value. RPBE, without dispersion, has the opposite sign to r²SCAN+rVV10.", "zero_point_term_to_add_eV": {"r²SCAN+rVV10": -0.03}}, {"quantity": "reaction energy to the lowest product found", "definition": "The same equation's energy, to the lowest product of a separate search over sites and conformers, which a learned potential proposed and DFT relaxed. No path to that product was calculated. This case's series take this value. Its route or site: from a nearby atom. In it Ge46 is bonded to Ge38, Ge54 and Ge33; Ge54 is bonded to Ge46, Si43 and Si55.", "eV": {"r²SCAN+rVV10": 0.51, "HSE06-D3(BJ)": 0.79, "rev-vdW-DF2": 0.33, "RPBE": -1.48}, "agreement": "The slab's 3 methods with dispersion agree on the sign, and span 0.46 eV, or 90% of r²SCAN+rVV10's value. RPBE, without dispersion, has the opposite sign to r²SCAN+rVV10."}, {"quantity": "reaction energy before anything leaves", "definition": "The energy of the path's end less that of the surface before the step.", "eV": {"r²SCAN+rVV10": 0.25, "HSE06-D3(BJ)": 0.32, "rev-vdW-DF2": 0.1, "RPBE": -0.88, "ωB97M-V on a cluster": 0.25}, "agreement": "The slab's 3 methods with dispersion agree on the sign, and span 0.22 eV, or 88% of r²SCAN+rVV10's value. RPBE, without dispersion, has the opposite sign to r²SCAN+rVV10.", "zero_point_term_to_add_eV": {"r²SCAN+rVV10": -0.02}}, {"quantity": "desorption energy of what leaves", "definition": "The energy of the products apart less that of the path's end. It includes the surface's relaxation afterwards, and no barrier to it was searched for. In r²SCAN+rVV10 its surface after the step lies 0.24 eV above the lowest product found, so a better way to the gas may need up to that much less.", "eV": {"r²SCAN+rVV10": 0.51, "HSE06-D3(BJ)": 0.65, "rev-vdW-DF2": 0.53, "RPBE": -0.24, "ωB97M-V on a cluster": 0.61}, "agreement": "The slab's 3 methods with dispersion agree on the sign, and span 0.14 eV, or 27% of r²SCAN+rVV10's value. RPBE, without dispersion, has the opposite sign to r²SCAN+rVV10.", "zero_point_term_to_add_eV": {"r²SCAN+rVV10": -0.01}}], "rate_constants": {"about": "log₁₀ of rates in s⁻¹ over one saddle at one site, by harmonic transition-state theory. Each takes its method's energies, and r²SCAN+rVV10's quantum vibrations of the atoms that the zero-point terms cover, with those under 50 cm⁻¹ raised to that. The spread is that of the methods with dispersion. It isn't the whole error, since tunnelling, other paths, anharmonic motion and the other atoms' entropy are left out. None is given where a barrier is too low for the theory, or from a molecule that the method binds by under 3kT. They haven't been checked against measurements, and aren't rates of growth or etching.", "tables": [{"of": "From the surface before the step over the saddle.", "rates": [{"celsius": 25, "log10_per_second": {"r²SCAN+rVV10": -6.4, "HSE06-D3(BJ)": -7.6, "rev-vdW-DF2": -2.7, "RPBE": 4.8, "ωB97M-V on a cluster": -9.4}, "spread_in_decades": 6.7}, {"celsius": 250, "log10_per_second": {"r²SCAN+rVV10": 2.0, "HSE06-D3(BJ)": 1.3, "rev-vdW-DF2": 4.1, "RPBE": 8.4, "ωB97M-V on a cluster": 0.3}, "spread_in_decades": 3.8}, {"celsius": 600, "log10_per_second": {"r²SCAN+rVV10": 6.4, "HSE06-D3(BJ)": 6.0, "rev-vdW-DF2": 7.7, "RPBE": 10.3, "ωB97M-V on a cluster": 5.4}, "spread_in_decades": 2.3}]}, {"of": "Backwards from the path's end over the saddle.", "rates": [{"celsius": 25, "log10_per_second": {"r²SCAN+rVV10": -3.6, "HSE06-D3(BJ)": -3.5, "rev-vdW-DF2": -2.3, "RPBE": null, "ωB97M-V on a cluster": -6.6}, "spread_in_decades": 4.3}, {"celsius": 250, "log10_per_second": {"r²SCAN+rVV10": 3.0, "HSE06-D3(BJ)": 3.1, "rev-vdW-DF2": 3.8, "RPBE": null, "ωB97M-V on a cluster": 1.3}, "spread_in_decades": 2.5}, {"celsius": 600, "log10_per_second": {"r²SCAN+rVV10": 6.5, "HSE06-D3(BJ)": 6.6, "rev-vdW-DF2": 7.0, "RPBE": null, "ωB97M-V on a cluster": 5.5}, "spread_in_decades": 1.5}]}]}, "states": {"about": "All of these are r²SCAN+rVV10's, unless a key names another method. An atom's number is its place in the cell, and a bonded neighbour is any atom within about 1.3 times the sum of the covalent radii, which at a saddle can be a mere contact. Energies count from the surface before the step, with any arriving gas far away. An imaginary wavenumber is from DFT's curvature along a direction that the optimiser's model gave, so its size is roughly a lower limit. A slab's gap and edges are those of the whole thin slab at its k-points, surface states and underside included, so they aren't the material's own. Those points omit Γ, so they can overstate even the slab's gap, and serve only to compare states. Where a molecule has no bound empty level, its LUMO is a state of its box. The dipole is the whole cell's, and is positive where its positive end is on top. Bader's charges are left out where their basins were doubtful, and on a slab with covalent bonds between like atoms, where their signs can mislead. Hirshfeld's are on another scale, and are usually several times smaller. ", "in_order": [{"state": "the surface before the step", "is": "a minimum", "energy_eV": 0.0, "lengths_Å": {"Si53–Cl78": 3.76, "Ge54–Cl78": 2.17, "Si53–Ge46": 2.43, "Ge54–Ge46": 2.48}, "bonded_neighbours_Å": {"Ge46": "Si53 2.43, Ge33 2.48, Ge54 2.48, Ge38 2.50", "Si53": "Cl77 2.03, Cl81 2.03, Cl83 2.04, Ge46 2.43", "Ge54": "Cl78 2.17, Si43 2.38, Si55 2.47, Ge46 2.48", "Cl78": "Ge54 2.17"}, "hirshfeld_charges_e": {"Ge46": 0.01, "Si53": 0.26, "Ge54": 0.09, "Cl78": -0.13}, "gap_eV": {"r²SCAN+rVV10": 1.6, "HSE06-D3(BJ)": 2.01}, "band_edges_from_the_vacuum_eV": {"r²SCAN+rVV10": {"highest_filled": -6.27, "lowest_empty": -4.67}, "HSE06-D3(BJ)": {"highest_filled": -6.56, "lowest_empty": -4.55}}, "dipole_e_Å": -0.85}, {"state": "the path's start", "is": "a minimum", "energy_eV": 0.0, "lengths_Å": {"Si53–Cl78": 3.76, "Ge54–Cl78": 2.17, "Si53–Ge46": 2.43, "Ge54–Ge46": 2.48}}, {"state": "the saddle", "is": "a saddle", "energy_eV": 1.16, "lengths_Å": {"Si53–Cl78": 2.33, "Ge54–Cl78": 2.34, "Si53–Ge46": 3.33, "Ge54–Ge46": 2.43}, "angles_deg": {"Ge54–Cl78–Si53": 105, "Ge46–Si53–Cl78": 72}, "bonded_neighbours_Å": {"Ge46": "Ge54 2.43, Ge33 2.50, Ge38 2.50", "Si53": "Cl83 2.02, Cl81 2.04, Cl77 2.04, Cl78 2.33", "Ge54": "Cl78 2.34, Si43 2.37, Si55 2.48, Ge46 2.43", "Cl78": "Si53 2.33, Ge54 2.34"}, "hirshfeld_charges_e": {"Ge46": -0.03, "Si53": 0.33, "Ge54": 0.06, "Cl78": 0.0}, "gap_eV": {"r²SCAN+rVV10": 1.22, "HSE06-D3(BJ)": 1.6}, "dipole_e_Å": -0.63}, {"state": "the path's end", "is": "a minimum", "energy_eV": 0.25, "lengths_Å": {"Si53–Cl78": 2.05, "Ge54–Cl78": 3.06, "Si53–Ge46": 4.78, "Ge54–Ge46": 2.4}, "bonded_neighbours_Å": {"Ge46": "Ge54 2.40, Ge33 2.49, Ge38 2.54", "Si53": "Cl81 2.01, Cl83 2.01, Cl77 2.02, Cl78 2.05", "Ge54": "Si43 2.37, Si55 2.47, Ge46 2.40, Ge38 3.04", "Cl78": "Si53 2.05"}, "hirshfeld_charges_e": {"Ge46": -0.01, "Si53": 0.35, "Ge54": 0.07, "Cl78": -0.04}, "gap_eV": {"r²SCAN+rVV10": 0.87, "HSE06-D3(BJ)": 1.24}, "dipole_e_Å": -0.48}, {"state": "the surface after the step", "is": "a minimum", "lengths_Å": {"Ge54–Ge46": 2.39}, "bonded_neighbours_Å": {"Ge46": "Ge54 2.39, Ge33 2.50, Ge38 2.56", "Ge54": "Si43 2.36, Si55 2.46, Ge46 2.39, Ge38 2.99"}, "hirshfeld_charges_e": {"Ge46": 0.01, "Ge54": 0.09}, "gap_eV": {"r²SCAN+rVV10": 0.78, "HSE06-D3(BJ)": 1.16}, "band_edges_from_the_vacuum_eV": {"r²SCAN+rVV10": {"highest_filled": -5.85, "lowest_empty": -5.06}, "HSE06-D3(BJ)": {"highest_filled": -6.06, "lowest_empty": -4.9}}, "dipole_e_Å": -0.72, "other_bonds_since_the_reactants": "Ge38–Ge54 formed"}, {"state": "the leaving gas", "is": "a molecule of SiCl₄", "lengths_Å": {"Si53–Cl78": 2.02}, "bonded_neighbours_Å": {"Si53": "Cl77 2.02, Cl83 2.02, Cl78 2.02, Cl81 2.02", "Cl78": "Si53 2.02"}, "hirshfeld_charges_e": {"Si53": 0.34, "Cl78": -0.09}, "homo_lumo_gap_eV": {"r²SCAN+rVV10": 7.12, "HSE06-D3(BJ)": 7.91}}]}, "structures": {"about": "Positions in Å of the reacting groups and the atoms that hold them, with the vacuum along +z. The minima and saddles are r²SCAN+rVV10's. The slab is periodic in its plane, so two bonded atoms may be printed a cell apart.", "the path's start": "Ge33 2.74 5.51 12.69; Ge38 -0.02 8.24 12.53; Si43 4.17 9.84 13.82; Ge46 1.38 6.98 14.17; Si53 0.97 6.05 16.38; Ge54 2.34 9.06 15.13; Si55 0.47 10.67 15.08; Cl77 0.03 4.28 16.73; Cl78 3.03 9.09 17.18; Cl81 2.91 5.75 16.94; Cl83 0.12 7.42 17.62", "the saddle": "Ge33 2.67 5.57 12.65; Ge38 0.00 8.22 12.50; Si43 4.18 9.84 13.83; Ge46 1.21 6.85 14.21; Si53 1.21 6.60 17.53; Ge54 2.25 8.94 14.86; Si55 0.49 10.67 15.07; Cl77 0.15 4.90 17.13; Cl78 2.90 8.08 16.93; Cl81 2.35 6.01 19.11; Cl83 -0.15 8.01 18.05", "the path's end": "Ge33 2.66 5.58 12.60; Ge38 0.03 8.30 12.47; Si43 4.11 9.77 13.87; Ge46 1.04 6.68 14.15; Si53 1.92 7.28 18.81; Ge54 2.10 8.78 14.64; Si55 0.47 10.59 15.03; Cl77 0.53 6.24 17.78; Cl78 3.05 8.40 17.53; Cl81 3.15 6.00 19.77; Cl83 1.02 8.52 20.12"}, "notes_on_the_results": {"doubts": ["The layer is crowded, with a Cl of the reacting atom 3.15 Å from another atom's, and the energies include that strain or its relief."]}, "run_times": ["search for the lowest product with the learned potential PET-MAD and D3(BJ), 3 runs (82 to 84 atoms): 120 to 197 s each on 16 vCPUs (AMD EPYC, Intel Xeon).", "relaxations with the learned potential PET-MAD and D3(BJ) (84 atoms): 198 s on 8 vCPUs (AMD EPYC).", "search for the step's paths with the learned potential PET-MAD and D3(BJ) (84 atoms): 320 s on 16 vCPUs (Intel Xeon).", "starts for a second search with the learned potential PET-MAD and D3(BJ) (84 atoms): 259 s on 8 vCPUs (AMD EPYC).", "searches for saddles and their ends with a learned potential, and not DFT (84 atoms): 16 s on one shared H100.", "single points on a second search's paths with the learned potential PET-MAD and D3(BJ) (84 atoms): 48 s on 4 vCPUs (AMD EPYC).", "first guesses at the step's saddles with the learned potential PET-MAD and D3(BJ) (84 atoms): 260 s on 16 vCPUs (AMD EPYC).", "relaxations with a learned potential, and not DFT (79 atoms): 12 s on one shared H100.", "checks of the proposed structures with the learned potential PET-MAD and D3(BJ) (84 atoms): 24 s on 8 vCPUs (Intel Xeon).", "single points of a molecule or a capped cluster in HSE06-D3(BJ), ωB97M-V, r²SCAN+rVV10, in a triple-zeta basis, in PySCF, 3 runs (32 atoms): 498 to 584 s each on 32 vCPUs (AMD EPYC).", "single points of a molecule or a capped cluster in HSE06-D3(BJ), ωB97M-V, r²SCAN+rVV10, in a triple-zeta basis, in PySCF (27 atoms): 423 s on 16 vCPUs (AMD EPYC).", "single points of a molecule or a capped cluster in HSE06-D3(BJ), ωB97M-V, r²SCAN+rVV10, in a triple-zeta basis, in PySCF (5 atoms): 37 s on 8 vCPUs (AMD EPYC)."]}